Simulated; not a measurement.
{"formula": "CuZn2F6", "space_group": "Pnnm", "property": "magnetic ordering temperature, exchange couplings and magnons", "method": {"name": "r²SCAN+U (U = 3 eV on Cu) fit to collinear orders' energies, with a classical Monte Carlo", "program": "The DFT code and UppASD 6.0.2", "known_error": "Our tests had too few crystals with such spins to give its error."}, "notes": ["These values belong to the calculated collinear order, which may well not be the real one, and another order would have others.", "The couplings are from the energies of collinear orders, with the relaxed crystal held. 16 runs were made, in cells of up to 36 atoms. The k-meshes have 24 to 48 points.", "The Curie–Weiss temperature is much rougher than an ordering temperature, and can have the wrong sign where couplings compete.", "With the same couplings, quantum spins S would have mean-field and Curie–Weiss temperatures (S + 1)/S times as large as these classical ones.", "With a U the couplings and magnons may still be too strong. Classical spins order too low, which can hide that in the temperature.", "The remaining notes are on the crystal's structure and ground state.", "In our tests on five chlorides and bromides, the gap in r²SCAN with a U was up to 1.5 eV too narrow. We have tested no fluoride, whose gap may be several eV too narrow.", "r²SCAN+U can choose the wrong magnetic order, or give one to a crystal that really has none."], "caution": "The crystal's structure or ground state is in some doubt; see the notes after the results.", "values": {"curie_temperature_K": null}, "structure": {"cell": {"a": 4.731, "b": 5.186, "c": 8.841}, "sites": [["Cu", "2a", 0, 0, 0], ["Zn", "4f", 0, 0.5, 0.1883], ["F", "4g", 0.1917, 0.3185, 0], ["F", "8h", 0.2383, 0.8248, 0.1706]], "relaxed_in": "r²SCAN+U (U = 3 eV on Cu)", "starting_structure": "a calculated one from the Alexandria database"}, "ground_state": {"method": "r²SCAN+U", "program": "dft", "energy_above_hull_meV_per_atom": 37, "magnetic_order": "ferromagnetic", "kind_of_order_is_decided_in_this_method": false}, "notes_on_the_results": {"notes": ["Without a U, this fit gave KCuF₃ five times its measured temperature, so with spins on Cu none of the figures below is given as a value.", "They are fitted to E = −Σ J e·e over pairs of unit vectors, so a positive J favours parallel spins. There are 5 couplings, out to 8.8 Å, which take in those of longer bonds. The fit has no separate term for 2 bonds within that reach, the shortest at 7.02 Å, so their couplings are either missing or taken in by others. The fit misses the energies by 0.00 meV per spin, where those energies span 0.08 meV per spin. The spins are Cu 1.0 μB, by the orders' net moments.", "The chief couplings in meV, each with the first atom's number of such neighbours: Cu–Cu 0.00 (2 at 4.73 Å), −0.02 (2 at 5.19 Å), +0.01 (8 at 5.64 Å), −0.01 (2 at 7.02 Å), 0.00 (2 at 8.84 Å).", "All of one atom's couplings add up to: Cu +0.03 meV.", "Cooled in UppASD, the model ends in a spiral with a period of about 14 Å, 0.01 meV per spin below this order. That gain is 50.2% of the cooled state's energy. In that state the Cu–Cu pairs at 5.19 Å that are parallel in this order have a mean cosine of −0.65, and the Cu–Cu pairs at 5.64 Å that are parallel in this order have a mean cosine of +0.42.", "In a classical Monte Carlo (UppASD) the cooled state orders at 0.13 K, against 0.23 K in mean field. That state isn't the collinear order that was calculated. The Curie–Weiss temperature is +0.12 K for these classical spins.", "The remaining notes are on the crystal's structure and ground state.", "The crystal's relaxation began in space group P2_1/c with 18 atoms in the primitive cell, and ended within 0.03 Å of the higher symmetry of space group Pnnm.", "Another structure of this formula, one from Alexandria in space group P4_2/mnm, lies 24 meV per atom below the crystal.", "The magnetic order is undecided, since the lowest states are too close to rank with confidence."]}, "run_times": {"this_property": ["r²SCAN+U single point, 15 runs (spin-polarised): from 10 s (36 atoms, 24 k-points) to 24 s (36 atoms, 32 k-points) on 16 vCPUs (AMD EPYC), summing to 4.0 min.", "r²SCAN+U single point (18 atoms, 48 k-points, spin-polarised): 24 s on 4 vCPUs (AMD EPYC).", "UppASD, classical Heisenberg Monte Carlo temperature scan with the model's ground state (2 spins and 16 couplings per cell, supercells of some thousands of spins): 25 s on 16 vCPUs (Intel Xeon).", "Together these used 72 vCPU-minutes."]}}